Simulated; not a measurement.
{"formula": "Bi3Al5O12", "space_group": "Ia-3d", "property": "lattice thermal conductivity", "of": {"temperature_K": 600}, "method": {"name": "the phonons' Boltzmann equation with three-phonon, four-phonon and isotope scattering, and wave-like tunnelling between branches, on forces from r²SCAN", "program": "The DFT code, phono3py 4.13 and FourPhonon 1.3, with our own scripts for the force constants", "known_error": "In our tests near 300 K, some in PBEsol, crystals that were too anharmonic for this method or had imaginary modes came out at 0.3 to 4 times the measured value."}, "notes": ["The crystal is taken as perfectly ordered, and any mixing of its elements on one kind of site, as in a solid solution, would usually lower the conductivity, and greatly if their masses differ widely.", "Wavevectors q are in the reciprocal axes of the conventional cell.", "The vibrations are calculated without spin–orbit coupling, which can shift them with such heavy atoms.", "The remaining notes are on the crystal's structure and ground state.", "With spin–orbit coupling a gap in r²SCAN is usually too narrow, so it needn't be nearer the real one than the gap without."], "caution": "Some of these results are doubtful; see the notes after them.", "structure": {"cell": {"a": 12.269}, "sites": [["Bi", "24c", 0.125, 0, 0.25], ["Al", "16a", 0, 0, 0], ["Al", "24d", 0.375, 0, 0.25], ["O", "96h", 0.0343, 0.0464, 0.6468]], "relaxed_in": "r²SCAN", "starting_structure": "a calculated one from the Alexandria database"}, "values": {"conductivity_W_per_m_K": null}, "ground_state": {"method": "r²SCAN", "program": "dft", "energy_above_hull_meV_per_atom": 59, "magnetic_order": "none"}, "notes_on_the_results": {"notes": ["The conductivity isn't settled, since at 600 K the calculated widths of its phonons are on average 8.0% of their frequencies, and we trust this perturbation theory only up to 8%. The fitted force constants give no imaginary phonon.", "The solution itself came to 1.82 W/(m K), as a mean over directions. That and the figures below may be far off, and count as no values. In our tests, crystals that were too anharmonic mostly came out at 0.4 to 0.9 times their measured conductivities, but CuI at 4 times. The force constants were fitted to the forces in 18 randomly displaced supercells, with Born charges found by perturbation theory with r²SCAN.", "The heat capacity is 3.28 MJ/(m³ K). In displacements as large as classical thermal motion's, the cubic forces are 18% of the harmonic ones. The strongest bonds set that figure, which says little of a loosely held atom. Over all the modes, most of which carry little heat, the phonons' widths are on average 8.0% of their frequencies. Four-phonon collisions make 23% of the scattering of those that carry the heat.", "Half of the heat is carried by phonons below 68 cm⁻¹, and nine tenths below 410, in a spectrum that reaches 815 and whose widest gap runs from 596 to 658. Half is carried by free paths of over 4.9 nm, in modes that hold 0.35% of the heat capacity. Half is carried by phonons that are faster than 2.4 km/s, and half by those that live longer than 1.9 ps. These medians follow whichever modes still carry the heat, so more scattering can raise them.", "By frequency, in steps of 50 cm⁻¹ from zero, the shares of the heat are 44, 18, 8, 4, 4, 3, 4, 3, 4 and 3%, with 4% above 500. By branch, counted from the lowest at each wavevector, the first 6 carry 29, 11, 4, 0, 0 and 0%, and the other 234 together 56%.", "These are the 8 modes with the largest shares of the heat on this mesh of 125 wavevectors, each with its number of equivalent wavevectors, its frequency, speed and lifetime, and their joint share: branch 1 at q = (1/5, 1/5, 0), ×12, 25 cm⁻¹, 3.0 km/s, 20 ps, 25.3%; branch 2 at q = (1/5, 1/5, 0), ×12, 27 cm⁻¹, 3.1 km/s, 6.2 ps, 8.8%; branch 15 at q = (2/5, 0, 0), ×6, 68 cm⁻¹, 4.2 km/s, 4.2 ps, 4.5%; branch 18 at q = (2/5, 1/5, 1/5), ×24, 79 cm⁻¹, 3.3 km/s, 1.9 ps, 4.3%; branch 3 at q = (1/5, 1/5, 0), ×12, 45 cm⁻¹, 3.3 km/s, 2.6 ps, 4.1%; branch 1 at q = (2/5, 1/5, 1/5), ×24, 39 cm⁻¹, 1.7 km/s, 4.1 ps, 2.5%; branch 2 at q = (2/5, 1/5, 1/5), ×24, 40 cm⁻¹, 1.7 km/s, 2.7 ps, 1.7%; branch 21 at q = (2/5, 2/5, 0), ×12, 89 cm⁻¹, 3.3 km/s, 0.72 ps, 0.8%. The modes nearest Γ also stand for the longer waves that the mesh misses, so their shares, and those of the lowest frequencies, depend on the mesh. The four-phonon rates are sampled at random, so the lifetime and share of a mode that is scattered mostly that way can be far off.", "It would be 12% higher without four-phonon scattering, the same with one isotope of each element, and 1% higher by relaxation times. Tunnelling between modes gives 71% of it, or 1.3 W/(m K), which is left out of the shares of the heat above. Our own correction for the longest sound waves, which phono3py's mesh samples poorly, gives 5% of the conductivity. In grains of 100 nm, whose walls scatter every phonon, it is 1.74 W/(m K), or 96% as much. That includes 1.3 W/(m K) of tunnelling, which was calculated again with the walls' scattering added to the modes' widths. Of the heat in those grains, tunnelling aside, half is carried below 83 cm⁻¹ and nine tenths below 427, and the lowest three branches carry 36%. Tunnelling isn't calculated again for the mean values without four-phonon scattering and with one isotope of each element, but is held at 1.3 W/(m K).", "By the fitted force constants, the lowest optical mode at Γ is 50 cm⁻¹, with 97% of its kinetic energy on Bi; and the lowest mode of the waves that double the cell, at H, is 42 cm⁻¹, with 98% of its kinetic energy on Bi. A mode can be low because its atoms are heavy, so these shares needn't show which atom is held most loosely.", "At 600 K its phonons are strongly damped. Heat then also shifts their frequencies, which is left out, and can change the value by a third or more.", "A separate calculation of its harmonic spectrum, by frozen waves, found no imaginary mode at its own wavevectors.", "The remaining notes are on the crystal's structure and ground state.", "The ground state's band edges weren't searched for again with spin–orbit coupling, so its gap with that may be too wide.", "Without spin–orbit coupling, a wide gap in r²SCAN of an oxide of Bi is typically within about 10% of the measured edge of absorption."]}, "run_times": {"this_property": ["Drawing of randomly displaced supercells: 7 s on 4 vCPUs (Intel Xeon).", "r²SCAN single point, 22 runs: from 36 s (320 atoms, 1 k-point) to 2.1 min (400 atoms, 2 k-points) on 16 vCPUs (AMD EPYC), summing to 23 min.", "r²SCAN DFPT permittivity and Born charges with their ground state (80 atoms, 3×3×3 k-mesh, further k-points of its own for the field's response): 60 s on 16 vCPUs (AMD EPYC).", "phono3py and FourPhonon, phonon Boltzmann transport with three-phonon scattering and randomly sampled four-phonon processes, after a fit of force constants to given forces (80 atoms, 125 three-phonon q-points): 17 min on 16 vCPUs (AMD EPYC).", "Together these used 11 vCPU-hours."]}}